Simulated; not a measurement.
{"formula": "VCoGa2", "space_group": "P4/mmm", "property": "magnetic ordering temperature, exchange couplings and magnons", "method": {"name": "r²SCAN linear response, with a classical Monte Carlo", "program": "The DFT code and UppASD 6.0.2"}, "notes": ["The spins are turned slightly, with all the electrons free to relax, and the energy is mapped on E = −Σ J e·e over pairs of unit vectors, so a positive J favours parallel spins.", "The model leaves out anisotropy, which can hold a collinear order against a small gain.", "The Curie–Weiss temperature is much rougher than an ordering temperature, and can have the wrong sign where couplings compete.", "A coupling's neighbours are the number of such pairs that an atom of its first site has, on average.", "The remaining notes are on the crystal's structure and ground state.", "r²SCAN puts the magnetic metals Cr, Fe and Co too low in energy beside many of their compounds, so one that has been made can seem unstable, most of all where that element is among its competing phases.", "r²SCAN can give a metal moments that are too large, or that the real one lacks, and can choose the wrong order."], "caution": "Some of these results are doubtful; see the notes after them.", "structure": {"cell": {"a": 2.784, "c": 6.588}, "sites": [["V", "1a", 0, 0, 0], ["Co", "1b", 0, 0, 0.5], ["Ga", "2h", 0.5, 0.5, 0.2766]], "relaxed_in": "r²SCAN", "starting_structure": "a calculated one from the Alexandria database"}, "values": {"neel_temperature_K": null, "mean_field_temperature_K": null, "curie_weiss_temperature_K": -120, "model_keeps_the_order": false, "magnon_bandwidth_meV": null, "mean_spins_with_what_they_induce_μB": {"V": 0.5, "Co": 0.7}, "chief_couplings": [{"pair": "V–V", "distance_Å": 2.78, "neighbours": 4, "spins": "half opposed", "J_meV": -11.2}, {"pair": "V–V", "distance_Å": 3.94, "neighbours": 4, "spins": "opposed", "J_meV": -1.2}, {"pair": "Co–Co", "distance_Å": 2.78, "neighbours": 2, "spins": "opposed", "J_meV": 27.3}, {"pair": "Co–Co", "distance_Å": 2.78, "neighbours": 2, "spins": "parallel", "J_meV": -5.0}, {"pair": "Co–Co", "distance_Å": 3.94, "neighbours": 4, "spins": "opposed", "J_meV": -12.6}, {"pair": "Co–Co", "distance_Å": 5.57, "neighbours": 2, "spins": "parallel", "J_meV": 8.8}, {"pair": "Co–Co", "distance_Å": 5.57, "neighbours": 2, "spins": "parallel", "J_meV": 2.5}, {"pair": "Co–Co", "distance_Å": 6.59, "neighbours": 2, "spins": "parallel", "J_meV": -4.7}, {"pair": "V–Co", "distance_Å": 3.29, "neighbours": 2, "spins": "opposed", "J_meV": -9.7}, {"pair": "V–Co", "distance_Å": 4.31, "neighbours": 4, "spins": "parallel", "J_meV": -2.2}, {"pair": "V–Co", "distance_Å": 4.31, "neighbours": 4, "spins": "opposed", "J_meV": 0.2}]}, "ground_state": {"method": "r²SCAN", "program": "dft", "energy_above_hull_meV_per_atom": 113, "magnetic_order": "antiferromagnetic"}, "notes_on_the_results": {"notes": ["The state that began with all its spins parallel has moments of quite other sizes and reversed spins on V, and lies 8.3 meV per spin above this order in r²SCAN, which is far less than spins in those directions do in the model. So its spins don't follow the model, and none of these values can be relied on.", "In this calculation it is a metal.", "All of one atom's couplings add up to: V +25.6, Co +11.9 meV. In such a sum each counts as positive where it favours this order. The model fades them out between 12 and 24 Å, and each sum is of the faded ones, though the chief couplings are given whole. Couplings that aren't listed change these sums markedly. Pairs that the crystal's symmetry relates have different couplings in this order, which no Heisenberg model on a rigid lattice would give. One cause may be that the order strains the cell, so that the pairs' lengths differ from those listed by up to 0.04 Å. The couplings are therefore averaged, and then add up to: V +43.5, Co +91.9 meV. In the model, parallel spins lie 56 meV per spin above this order, with the structure held.", "This order isn't quite stable in the model, but cooling it in UppASD finds nothing that is lower by a thousandth of its energy. That is for the averaged couplings. With those that were calculated, a small turn lowers this order's energy markedly, so a canted state or another order may lie lower.", "In a classical Monte Carlo (UppASD) it orders at 172 K, against 317 K in mean field. Moments this small change their size as they turn, which the model leaves out, so the temperatures may be wrong by a factor of two or more. Couplings that oppose this order cancel 50% of those that favour it. The Monte Carlo's figure is sensitive to errors in that share.", "Since this order isn't stable in the model, it has no magnons.", "Since the couplings that were calculated leave this order far from stable, neither its ordering temperatures nor its magnons count as values.", "The response is on a k-mesh of 1,000 points, with a smearing of 0.1 eV.", "A metal's distant couplings converge slowly. In our test on 142 metals of up to 16 atoms, by the force theorem, a k-mesh 1.5 times as fine, with the couplings faded out by 36 Å, changed the mean-field temperature by a median 1%. It changed those stiffnesses and magnon speeds that we would give as values by a median 3%, and one in ten by over 14%, and it reversed the order's stability against small turns in 9 of the metals.", "The remaining notes are on the crystal's structure and ground state.", "In its magnetic order, a distortion strains the crystal by up to 0.7%, which is averaged out in the structure that is given."]}, "run_times": {"this_property": ["r²SCAN single point (8 atoms, 160 k-points, spin-polarised, light settings): 8 s on 4 vCPUs (AMD EPYC).", "r²SCAN single point with exchange couplings (8 atoms, 1,000 k-points, spin-polarised): 34 min on 8 vCPUs (Intel Xeon).", "UppASD, classical Heisenberg Monte Carlo temperature scan with the model's ground state (4 spins and 4,540 couplings per cell, supercells of some thousands of spins): 17 min on 4 vCPUs (AMD EPYC).", "Together these used 5.6 vCPU-hours."]}}